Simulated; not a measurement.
{"material": "amorphous Ge₄₂Si₂₂Te₃₆", "nominal_atomic_percent": {"Ge": 42.0, "Si": 22.0, "Te": 36.0}, "how_its_cells_were_made": "A learned potential (a NEP) cooled 6 melts of about 100 atoms (starting temperature 1200 K) at 0.7 K/ps, under 0.3 GPa, and another, PET-MAD, annealed them. VASP, in r²SCAN+rVV10 without spin, then relaxed each glass's atoms and volume at 0 K. The melts were cooled under a load, which was chosen to bring six trial glasses near their measured densities. So fast a quench leaves more disorder than a real glass has, and the composition may really crystallise or unmix.", "cell": "Number 6 of 6. One cell's values scatter about the glass's.", "atoms_in_the_cell": {"Ge": 42, "Si": 22, "Te": 36}, "structure": {"method": "A learned potential's quench, last relaxed in r²SCAN+rVV10 by our DFT code.", "cubic_cell_side_angstrom": 14.043, "positions_angstrom": {"Ge": [[9.57, 3.8, 13.42], [1.03, 0.4, 5.05], [13.85, 7.65, 9.54], [4.38, 9.1, 5.79], [0.78, 10.09, 13.19], [4.59, 1.05, 0.65], [5.64, 0.06, 2.68], [8.07, 2.62, 0.95], [12.47, 5.82, 5.11], [0.99, 0.07, 2.49], [2.89, 11.01, 0.31], [9.8, 8.81, 0.55], [12.73, 10.8, 4.12], [8.12, 8.51, 2.36], [2.33, 0.76, 10.84], [13.59, 9.47, 6.19], [9.66, 5.0, 10.01], [9.92, 0.43, 9.28], [13.14, 5.86, 11.25], [4.98, 3.35, 5.47], [13.97, 12.04, 9.69], [6.24, 5.48, 5.13], [5.51, 10.82, 4.42], [8.12, 5.23, 3.46], [4.94, 10.33, 11.49], [7.08, 12.2, 7.66], [5.48, 6.64, 13.79], [10.43, 6.18, 3.71], [8.29, 3.5, 11.42], [7.69, 10.78, 5.62], [6.33, 1.45, 4.65], [4.5, 3.21, 7.95], [11.03, 0.39, 0.2], [7.01, 0.51, 6.96], [8.33, 10.26, 13.17], [2.29, 7.52, 8.92], [8.99, 12.21, 9.23], [9.75, 6.23, 13.97], [12.21, 13.99, 10.27], [12.83, 2.14, 11.4], [1.12, 2.73, 5.87], [7.59, 6.36, 1.23]], "Si": [[11.61, 2.59, 13.47], [7.71, 14.04, 12.3], [5.76, 3.11, 0.46], [7.99, 1.41, 10.4], [5.39, 13.9, 12.68], [6.07, 9.75, 2.36], [5.99, 1.5, 8.97], [2.03, 3.51, 8.02], [2.15, 1.12, 0.62], [4.64, 0.2, 10.45], [11.49, 5.88, 1.52], [13.22, 7.43, 1.51], [1.17, 2.67, 11.7], [6.75, 11.21, 0.68], [2.33, 12.12, 2.38], [8.63, 0.39, 0.39], [12.84, 11.33, 7.65], [6.8, 6.32, 7.29], [4.94, 11.76, 13.39], [4.13, 12.63, 3.77], [8.83, 12.06, 11.65], [7.62, 12.98, 1.91]], "Te": [[12.23, 7.49, 7.27], [4.79, 11.93, 9.25], [6.96, 8.68, 11.51], [12.35, 13.68, 2.36], [1.3, 10.26, 3.64], [12.75, 13.27, 5.88], [4.02, 8.72, 1.28], [4.62, 4.91, 1.74], [2.43, 9.78, 11.03], [5.77, 3.96, 12.1], [12.06, 3.86, 9.47], [0.41, 6.71, 3.62], [1.8, 5.78, 6.87], [1.01, 0.91, 8.64], [5.26, 5.47, 9.06], [1.8, 4.68, 10.41], [0.91, 7.36, 13.71], [10.41, 10.54, 7.83], [12.62, 3.27, 5.51], [1.2, 13.5, 12.89], [10.39, 7.08, 11.41], [9.55, 1.17, 6.85], [8.63, 2.58, 3.58], [9.12, 12.44, 3.82], [11.27, 12.55, 12.4], [2.13, 9.62, 7.23], [9.51, 8.47, 4.57], [1.74, 3.52, 13.96], [4.39, 7.02, 4.25], [9.15, 5.45, 7.48], [6.28, 8.77, 7.64], [12.34, 3.45, 1.73], [12.16, 9.79, 1.39], [2.8, 3.37, 3.97], [3.32, 13.56, 5.98], [12.82, 9.76, 10.74]]}}, "density": {"method": "The volume that VASP's r²SCAN+rVV10 gave after the learned potential's quench.", "known_error": "It was about 4% under the measured density in 32 chalcogenide glasses and films.", "g_per_cm3": 4.95}, "thermal_conductivity": {"method": "Calculated by the harmonic theory of Allen and Feldman, in r²SCAN+rVV10 without spin, by our plane-wave PAW DFT code. That relaxed the cell's atoms again at its volume, to 0.003 eV/Å, and found its force constants by perturbation theory, at 300 eV and Γ. They were interpolated to 4×4×4 wavevectors, with the long-ranged forces of the Born charges. A mode's diffusivity sums its couplings to the others by the heat flux, and we gave that sum's delta function a Gaussian's standard deviation of 0.44 meV, which is four spacings of the lower half of the modes. The modes have Bose–Einstein statistics, and the structure is frozen at every temperature. Anharmonicity, the long free paths of sound waves, any electrons' heat and a film's interfaces are left out.", "known_error": "It usually reads low, and it failed its check on changes. For about 35 chalcogenide glasses and films at room temperature, it gave a median of about 0.75 of the measured value, and 0.6 to 1.15 for eight in ten. Most bulk selenides read about 0.7, as did Ge₂Sb₂Te₅, the best-measured film, while one laboratory's films and two Te-rich glasses mostly read high. It followed the changes among bulk Ge–Ga–Se glasses, but among like tellurides it did worse than assuming none. Other temperatures are unchecked, and many such glasses soften or crystallise below 600 K.", "at_300_k_w_per_m_k": 0.185, "along_x_y_and_z_at_300_k_w_per_m_k": [0.168, 0.189, 0.197], "by_temperature_w_per_m_k": {"100 K": 0.165, "150 K": 0.176, "200 K": 0.181, "250 K": 0.183, "300 K": 0.185, "400 K": 0.186, "500 K": 0.187, "600 K": 0.187}}, "dielectric_response": {"method": "Perturbation theory in r²SCAN+rVV10 by our DFT code, on one shifted k-point, with the ions' part from the harmonic modes at Γ. One soft mode can dominate that part in a cell.", "known_error": "These weren't checked against measurements, and defect levels in a quenched cell's gap can inflate them. In 99 chalcogenide cells the electronic constant was a median 6% above that of a method in VASP, and the static one 9%. In this cell, the program warned that the k-points may be too few for this response.", "electronic_dielectric_constant": 23.6, "static_dielectric_constant": 32.8, "mean_born_charges_e": {"Ge": 1.08, "Si": 0.72, "Te": -1.7}}, "run_times": ["r²SCAN+rVV10 relaxation, perturbation theory with a field and Allen–Feldman sums in our DFT code (100 atoms): 845 s on 16 vCPUs (AMD EPYC)."]}